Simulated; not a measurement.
{"formula": "CsAs2Se3", "space_group": "Pnma", "property": "electric field gradients and quadrupole couplings", "method": {"name": "r²SCAN+rVV10", "program": "dft", "known_error": "In our tests on 74 crystals, 83 quadrupole couplings of various elements lay typically 10% from the measured ones, and within 25% four times in five, though small ones can be far off."}, "notes": ["The gradients are for atoms at rest. Vzz is the tensor's principal value of largest size. A coupling is the size of eQVzz/h, for the isotope's tabulated quadrupole moment Q (Stone, IAEA, INDC(NDS)-0833, 2021). A site's number counts its element's sites in the structure's order.", "The remaining notes are on the crystal's structure and ground state.", "The gap in r²SCAN+rVV10 is typically 20 to 30% too narrow, by our tests."], "caution": "Some of these results are doubtful; see the notes after them.", "structure": {"cell": {"a": 14.734, "b": 7.474, "c": 13.357}, "sites": [["Cs", "4c", 0.0808, 0.25, 0.0964], ["Cs", "4c", 0.4061, 0.25, 0.0886], ["As", "4c", 0.2896, 0.25, 0.434], ["As", "4c", 0.4852, 0.25, 0.7785], ["As", "8d", 0.2439, 0.5812, 0.2275], ["Se", "4c", 0.0945, 0.25, 0.5936], ["Se", "4c", 0.3918, 0.25, 0.57], ["Se", "8d", 0.1151, 0.5117, 0.3372], ["Se", "8d", 0.1396, 0.0085, 0.8545]], "relaxed_in": "r²SCAN+rVV10", "starting_structure": "a calculated one from the Materials Project"}, "values": {"sites": {"Cs1": {"Vzz_1e21_V_per_m2": 6.81, "asymmetry": 0.01, "isotope": "133Cs", "quadrupole_coupling_size_MHz": 0.565, "highest_NQR_line_MHz": 0.121}, "Cs2": {"Vzz_1e21_V_per_m2": 5.53, "asymmetry": 0.87, "isotope": "133Cs", "quadrupole_coupling_size_MHz": 0.458, "highest_NQR_line_MHz": 0.09}, "As1": {"Vzz_1e21_V_per_m2": -16.6, "asymmetry": 0.34, "Vzz_axis": "at 37° to its shortest bond (to Se)", "isotope": "75As", "quadrupole_coupling_size_MHz": 125, "highest_NQR_line_MHz": 63.8}, "As2": {"Vzz_1e21_V_per_m2": -15.9, "asymmetry": 0.47, "Vzz_axis": "along c", "isotope": "75As", "quadrupole_coupling_size_MHz": 119, "highest_NQR_line_MHz": 61.8}, "As3": {"Vzz_1e21_V_per_m2": -19.4, "asymmetry": 0.22, "Vzz_axis": "at 74° to its shortest bond (to Se)", "isotope": "75As", "quadrupole_coupling_size_MHz": 146, "highest_NQR_line_MHz": 73.4}, "Se1": {"Vzz_1e21_V_per_m2": 37.7, "asymmetry": 0.23}, "Se2": {"Vzz_1e21_V_per_m2": 41.4, "asymmetry": 0.35}, "Se3": {"Vzz_1e21_V_per_m2": -39.0, "asymmetry": 0.36}, "Se4": {"Vzz_1e21_V_per_m2": -38.5, "asymmetry": 0.45}}}, "ground_state": {"method": "r²SCAN+rVV10", "program": "dft", "energy_above_hull_meV_per_atom": 0, "magnetic_order": "none"}, "notes_on_the_results": {"notes": ["By Löwdin's projections, As1's p orbital along the axis of Vzz holds 1.13 electrons, and the two across it 0.88 each on average; As2's p orbital along the axis of Vzz holds 1.10 electrons, and the two across it 0.88 each on average; As3's p orbital along the axis of Vzz holds 1.17 electrons, and the two across it 0.88 each on average. These counts move charge from anions to cations, so they compare only between sites with like neighbours, and to about 0.03 electron. In our tests such counts followed large changes of a gradient, but not always those of about 10%.", "Where the asymmetry is near 1, Vzz's sign and axis say little."]}, "run_times": {"this_property": ["r²SCAN+rVV10 single point with electric field gradients (48 atoms, 45 k-points): 56 s on 16 vCPUs (Intel Xeon).", "r²SCAN+rVV10 single point (48 atoms, 45 k-points): 2.5 min on 16 vCPUs (Intel Xeon).", "Together these used 55 vCPU-minutes."]}}